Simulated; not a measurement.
{"formula": "Rb3Ca2PbF9", "space_group": "P-3m1", "property": "electric field gradients and quadrupole couplings", "method": {"name": "r²SCAN", "program": "dft", "known_error": "In our tests on 74 crystals, 83 quadrupole couplings of various elements lay typically 10% from the measured ones, and within 25% four times in five, though small ones can be far off."}, "notes": ["The gradients are for atoms at rest. Vzz is the tensor's principal value of largest size. A coupling is the size of eQVzz/h, for the isotope's tabulated quadrupole moment Q (Stone, IAEA, INDC(NDS)-0833, 2021). A site's number counts its element's sites in the structure's order.", "Spin–orbit coupling is left out, which can move the gradients at and beside Pb. In our tests it moved some heavy elements' by next to nothing, and Bi's in Bi₂Se₃ by over half.", "We haven't compared a gradient at Pb with measurement, so the known error doesn't cover it.", "The remaining notes are on the crystal's structure and ground state.", "Without spin–orbit coupling, the gap in r²SCAN of a halide of Tl or Pb is typically about 10% too narrow.", "With spin–orbit coupling a gap in r²SCAN is usually too narrow, so it needn't be nearer the real one than the gap without."], "structure": {"cell": {"a": 6.437, "c": 7.945}, "sites": [["Rb", "1a", 0, 0, 0], ["Rb", "2d", "1/3", "2/3", 0.3292], ["Ca", "2d", "1/3", "2/3", 0.8446], ["Pb", "1b", 0, 0, 0.5], ["F", "3e", 0.5, 0, 0], ["F", "6i", 0.1728, 0.8272, 0.6798]], "relaxed_in": "r²SCAN", "starting_structure": "a calculated one from the Alexandria database"}, "values": {"sites": {"Rb1": {"Vzz_1e21_V_per_m2": -0.1, "asymmetry": 0.0, "Vzz_axis": "along c", "isotope": "87Rb", "quadrupole_coupling_size_MHz": 0.323, "highest_NQR_line_MHz": 0.161}, "Rb2": {"Vzz_1e21_V_per_m2": 0.29, "asymmetry": 0.0, "Vzz_axis": "along c", "isotope": "87Rb", "quadrupole_coupling_size_MHz": 0.926, "highest_NQR_line_MHz": 0.463}, "Ca": {"Vzz_1e21_V_per_m2": 0.25, "asymmetry": 0.0, "isotope": "43Ca", "quadrupole_coupling_size_MHz": 0.243, "highest_NQR_line_MHz": 0.052}, "Pb": {"Vzz_1e21_V_per_m2": -2.89, "asymmetry": 0.0}, "F1": {"Vzz_1e21_V_per_m2": 0.39, "asymmetry": 0.22}, "F2": {"Vzz_1e21_V_per_m2": 1.68, "asymmetry": 0.07}}}, "ground_state": {"method": "r²SCAN", "program": "dft", "energy_above_hull_meV_per_atom": 28, "magnetic_order": "none"}, "run_times": {"this_property": ["r²SCAN single point with electric field gradients (15 atoms, 144 k-points): 13 s on 4 vCPUs (Intel Xeon)."]}}